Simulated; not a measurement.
{"formula": "HfW2O8", "space_group": "P2_13", "property": "point defect", "of": {"defect": "W vacancy", "site_is_one_of": [["W", "4a", 0.5913, 0.5913, 0.5913], ["W", "4a", 0.8509, 0.8509, 0.8509]]}, "method": {"name": "r²SCAN supercell at one k-point, searched from several starting structures in PBEsol, corrected for its size, and set against HSE06's band edges", "program": "VASP 6.6.1, with our DFT code for the band edges and the permittivity, and pydefect 0.10.1 for the correction"}, "notes": ["The band edges are HSE06's, by our DFT code, 5.4 eV apart. Aligned by the mean electrostatic potential, HSE06's valence-band top lies 0.69 eV below r²SCAN's, and its conduction-band bottom 0.42 eV above r²SCAN's, whose gap is 4.33 eV with the supercell's settings. These values leave out spin–orbit coupling, which narrows the ground state's gap by 0.07 eV. Unless it is said below, a deep level stays put while those edges move, so its depth changes by that edge's shift.", "Each charge's spin was chosen at a k-point that splits degenerate levels, and in PBEsol unless another came close there, so a higher one may be the true one. Only the nearest neighbours are listed, so longer bonds may be left out.", "The remaining notes are on the crystal's structure and ground state.", "In a wide-gap oxide of Ti, V, Nb, Ta, Mo or W, the gap in r²SCAN is typically 0 to 15% below the measured edge of absorption, by our tests."], "caution": "Some of these results are doubtful; see the notes after them.", "values": {"stable_charges": null, "transition_levels": null}, "structure": {"cell": {"a": 9.171}, "sites": [["Hf", "4a", 0.2515, 0.2515, 0.2515], ["W", "4a", 0.5913, 0.5913, 0.5913], ["W", "4a", 0.8509, 0.8509, 0.8509], ["O", "4a", 0.4834, 0.4834, 0.4834], ["O", "4a", 0.7418, 0.7418, 0.7418], ["O", "12b", 0.038, 0.8069, 0.8178], ["O", "12b", 0.0446, 0.3028, 0.188]], "relaxed_in": "r²SCAN", "starting_structure": "a calculated one from the Materials Project"}, "ground_state": {"method": "r²SCAN", "program": "our DFT code", "energy_above_hull_meV_per_atom": 40, "magnetic_order": "none"}, "notes_on_the_results": {"notes": ["Charges from +4 to −6 were calculated, in a supercell of 88 atoms whose images lie 13.0 Å apart. There, at one mean-value k-point, away from Γ, VASP relaxed 72 defect structures with PBEsol, and then, with r²SCAN, the best at each charge that the defect held. A relaxation stops, often at its first step in the second functional, once it is predicted to gain under 4 meV more in the first or 8 meV in the second, and that gain is counted. One that runs out of steps may have up to 50 meV left. The size correction (after Kumagai and Oba) uses a static permittivity of 10.3.", "The defect's levels aren't settled, since at a charge of −1, −3 and −6 a run didn't finish or didn't settle.", "The study goes on without counting those runs of the defect, so none of the numbers below is settled. That leaves no calculated state at a charge of −6, though one there may be stable. It may lie far lower, so any formation energy below may be far too high, and any charge beyond those that were calculated is a guess. As the Fermi level rises through the gap, the defect's charge goes from +3 to +1, then −1, then −2, then −3, then −4. (+3/+1) lies 1.21 eV above the valence-band top and 4.23 eV below the conduction-band bottom. It takes more than one electron at once (negative U), and there the charge +2 lies 0.33 eV higher. (+1/−1) lies 2.83 eV above the valence-band top and 2.60 eV below the conduction-band bottom. It takes more than one electron at once, but there the charge 0 lies 0.10 eV higher, so near that a negative U isn't shown. (−1/−2) lies 3.41 eV above the valence-band top and 2.03 eV below the conduction-band bottom. (−2/−3) lies 3.99 eV above the valence-band top and 1.45 eV below the conduction-band bottom. (−3/−4) lies 4.05 eV above the valence-band top and 1.39 eV below the conduction-band bottom.", "At a charge of −4, one O atom nearby moves 1.6 Å, and then has 1 O at 1.45 Å, while one other O atom moves 1.1 Å. At a charge of −3, with one unpaired electron and 92% of the atoms' spin on two O, one O atom nearby moves 1.5 Å, and then has 1 O at 1.31 Å, while one other O atom moves 1.0 Å. At a charge of −2, one O atom nearby moves 1.5 Å, and then has 2 O at 1.44 Å. At a charge of −1, with one unpaired electron and 93% of the atoms' spin on three O, one O atom nearby moves 1.7 Å, into the empty site, and then has 2 O at 1.37 Å. At a charge of +1, with one unpaired electron and 97% of the atoms' spin on four O, one O atom nearby moves 2.3 Å, into the empty site, and then has 2 O at 1.32 to 1.53 Å, while one other O atom moves 2.0 Å towards the site, and 4 atoms have between them formed 3 O–O bonds of 1.32 to 1.53 Å.", "Formation energy, not settled: 7.19 eV with the Fermi level in mid-gap (2.06 eV at the valence-band top and −0.17 eV at the conduction-band bottom), under the conditions of growth that favour the defect most, with a chemical potential, counted from the element at 0 K, of −5.95 eV for W, in equilibrium with O₂ gas at 1000 K and 1 bar and solid WO₃ from the Materials Project. Under the conditions that favour it least, it costs 3.56 eV more. Where the energy is below zero, the defect would form until it had moved the Fermi level. These energies put the crystal 40 meV per atom above its competing phases of other formulas, so it is taken as level with them, which narrows the chemical potentials' range or fixes them.", "At a charge of −1 the defect can capture a hole from the valence-band top, which frees 2.74 eV. Its luminescence isn't settled, since its levels aren't, so these numbers are only for information. The atoms then move, by 4.8 amu^½ Å in mass-weighted distance, and give 1.43 eV to phonons, so the emission peaks at 1.31 eV. Of that relaxation, 0.30 eV is the correction for the cell's size, mostly for the ions' polarisation beyond it. The motion and its forces are only those within the cell. By the forces that set off that motion, the phonons' mean energy is 77 meV, and so the Huang–Rhys factor is 19. That makes the band 0.78 eV wide at half its height in the cold, and 0.82 eV at 300 K. The two states' parabolas cross 0.30 eV up, which is the classical barrier to capture without light. Any error in HSE06's gap passes into these energies. This capture is at the level (0/−1), 2.74 eV above the valence-band top and 2.70 eV below the conduction-band bottom. That isn't among the levels above, since the state at a charge of 0 misses being stable by 0.10 eV where it comes nearest. In that state, with two unpaired electrons and 66% of the atoms' spin on two O, one O atom nearby moves 1.8 Å, into the empty site, and then has 2 O at 1.35 Å.", "At a charge of +4, −1, −2, −3, −4 and −6 at least one starting structure didn't settle, or rearranged the whole cell, and is left out. It didn't settle on every site, so a lower one may have been missed. At a charge of −4 or above, the vacancy's holes can bond the anions around it in many ways. So further starting structures brought those anions together, or moved one towards the empty site. The most promising new structures, if any, were also relaxed in r²SCAN, and count where it finds them clearly lower. A still lower one isn't ruled out."], "on_the_method": {"known_error": "This sort of defect wasn't checked systematically, but donors' levels deeper than 0.1 eV were 0.4 eV from measured ones on average, and anion vacancies' 0.6 eV; formation energies were 0.5 eV off for Schottky and Frenkel pairs, nearly all in halides, and a like calculation of neutral oxygen vacancies was 0.8 eV off."}}, "run_times": {"this_property": ["Our DFT code, HSE06 single point with band energies (44 atoms, 2×2×2 k-mesh, bands at 1 k-point): 3.5 min on 16 vCPUs (AMD EPYC).", "Our DFT code, r²SCAN single point with band energies (44 atoms, 32 k-points, bands at 4 k-points): 16 s on 16 vCPUs (AMD EPYC).", "Our DFT code, r²SCAN DFPT Γ-point phonons, permittivity and Born charges with their ground state (44 atoms, 3×3×3 k-mesh, further k-points of its own for the field's response): 4.9 min on 16 vCPUs (AMD EPYC).", "pydefect, finite-size charge corrections, 71 runs: 1 to 3 s each on 4 vCPUs, summing to 2.4 min.", "Its runs, timed or not, include those on the perfect crystal, and any on an element, but not those behind its hull of competing phases."]}}